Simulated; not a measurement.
{"formula": "Au2Sn", "space_group": "Pnma", "property": "optical response and colour of a metal", "method": {"name": "r²SCAN", "program": "dft", "known_error": "In our tests on 21 metals, its reflectance near 633 nm missed the measured one by 4 percentage points in the median, but by 19 to 28 in copper, TiN and AuAl₂, and in an earlier test by 38 in VN."}, "notes": ["The spectrum is that of independent particles, without local fields or spin–orbit coupling. The free electrons' damping isn't calculated, but taken as 0.1 eV. The transitions between bands are smeared by 0.1 eV, and their lifetimes, which would smooth peaks and dips, are left out.", "A reflectance is a flat surface's at normal incidence, and the colour is that of its mirror reflection in daylight. They and ε are means over polarisations. The film is free-standing and has that mean ε, and the sunlight is AM1.5G. The sphere is far smaller than the wavelength, and a value for a range is a mean over photon energy.", "r²SCAN puts the filled d bands of Au too high, so any transitions from them begin too low, in a true metal by some tenths of an eV.", "The lowest plasmon is taken as the first energy at which ε₁ rises through zero with an ε₂ under 2, or under 5 if that zero is sharp. The strongest peak of energy loss can lie far higher. Over 8 eV ε₁ often grazes zero, so the plasmon can be many eV wide, and another zero could have counted. Its energy hasn't been tested against measurement."], "values": {"unscreened_plasma_energy_of_free_electrons_eV": 6.29, "least_unscreened_plasma_energy_over_polarisations_eV": 6.04, "polarisation_of_plasmon_and_onset": "none, as they are those of the mean ε", "lowest_plasmon_eV": 10.59, "interband_onset_eV": null, "reflectance_percent": {"450 nm": 75, "550 nm": 78, "633 nm": 78, "650 nm": 78}, "permittivity_at_633_nm": {"ε1": -25, "ε2": 24}, "interband_ε2": {"0.5 eV": 113, "0.75 eV": 71, "1 eV": 57, "1.25 eV": 49, "1.5 eV": 38, "2 eV": 23, "3 eV": 7.7, "5 eV": 5.0}, "plasmonic_quality_−ε1/ε2_at_633_nm": 1.0, "colour_CIELAB": {"L*": 91, "a*": -1, "b*": 2, "C*": 2}, "sunlight_absorbed_by_an_opaque_piece_percent": 22, "daylight_through_a_10_nm_film_percent": 17, "width_of_hyperbolic_range_eV": 0.0, "absorption_of_a_small_sphere_in_water_um2_per_um3": {"400 to 700 nm": 11, "700 to 1350 nm": 2.4}, "mean_interband_ε2_from_800_to_2500_nm": 61}, "structure": {"cell": {"a": 5.593, "b": 3.806, "c": 11.725}, "sites": [["Au", "4c", 0.0583, 0.25, 0.23], ["Au", "4c", 0.2503, 0.25, 0.8898], ["Sn", "4c", 0.2407, 0.25, 0.5684]], "relaxed_in": "r²SCAN", "starting_structure": "a calculated one from the Alexandria database"}, "ground_state": {"method": "r²SCAN", "program": "dft", "energy_above_hull_meV_per_atom": 19, "magnetic_order": "none"}, "notes_on_the_results": {"notes": ["The free electrons' plasma energy is 6.29 eV (6.0 along a, 6.5 along b and 6.4 along c). With the transitions between bands, the lowest plasmon lies at 10.59 eV, where the mean ε₁ rises through zero and ε₂, with the free electrons' part, is 1.5.", "The mean ε₂ of the transitions between bands is already over 1 at 0.3 eV, the lowest energy that is looked at, so no onset is given. A clear window, in which it stays under 1 just above the plasmon, is looked for only where the plasmon lies under 5 eV.", "The absorption of a small sphere of it in water has no strong, clear peak between 0.5 and 5 eV, but rises to 108 μm² per μm³ by 5 eV. The sphere's plasmon needs ε₁ near −3.5 and a small ε₂."]}, "run_times": {"this_property": ["r²SCAN single point with independent-particle optics (12 atoms, 252 k-points, 126-point k-mesh for the optics, 178 bands, k·p interpolation between the k-points): 2.9 min on 4 vCPUs (Intel Xeon)."]}}